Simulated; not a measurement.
{"formula": "Y8P3NS3", "space_group": "R-3m", "property": "Bader charges", "method": {"name": "r²SCAN, with Bader's analysis of the density", "program": "our DFT code", "known_error": "In our tests on over 100 crystals, our DFT code's and VASP's mean charges of an element differed by 0.01 e in the median, and by about 0.3 e at most, in perchlorates, where our DFT code's match a calculation with all the electrons."}, "notes": ["Sites are numbered by element in the order of the structure's list, and are given only where an element's atoms differ by 0.05 e or more.", "A Bader charge is not an oxidation state: in a salt it's usually smaller, and in an alloy it also counts how the atoms share the space.", "Our own script averages the atoms' charges, and gives any maximum of the density on a bond between two like atoms of a non-metal or metalloid to those atoms.", "Electrons between the atoms, as in an electride, count as an atom's unless the density has a maximum there."], "values": {"mean_charges_e": {"Y": 1.67, "P": -2.11, "N": -2.04, "S": -1.67}, "charges_of_unlike_sites_e": {"Y1": 1.8, "Y2": 1.63}, "mean_basin_volumes_Å3": {"Y": 17.6, "P": 30.7, "N": 18.9, "S": 28.2}}, "structure": {"cell": {"a": 7.814, "c": 19.07}, "sites": [["Y", "6c", 0, 0, 0.2475], ["Y", "18h", 0.1524, 0.8476, 0.0778], ["P", "9d", 0.5, 0, 0.5], ["N", "3a", 0, 0, 0], ["S", "9e", 0.5, 0, 0]], "relaxed_in": "r²SCAN", "starting_structure": "a calculated one from the Alexandria database"}, "ground_state": {"method": "r²SCAN", "program": "our DFT code", "energy_above_hull_meV_per_atom": 78, "magnetic_order": "none"}, "run_times": {"this_property": ["Our DFT code, r²SCAN single point with Bader charges (15 atoms, 7×7×7 k-mesh): 17 s on 16 vCPUs (Intel Xeon)."]}}